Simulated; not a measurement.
{"formula": "Li4Sm3Ge4", "space_group": "Immm", "property": "phonon spectrum", "method": {"name": "harmonic phonons by finite displacements in r²SCAN", "program": "Our DFT code for the forces and phonopy 4.13 for the interpolation, with our own scripts for the force constants and sums", "known_error": "In our tests on crystals that r²SCAN makes metals without moments, the entropy at 298 K was typically 2% from the measured one and at worst 13% too low (13 crystals), the highest optical frequency at Γ, without any longitudinal shift, typically 4% and at worst 14% (14), and the zone's boundary wasn't tested."}, "notes": ["The force constants are from frozen waves at 12 distinct wavevectors, on a superlattice that is at least 13 Å across.", "The electrons are smeared by 0.15 eV, which weakens any anomaly that comes from the Fermi surface.", "The sums over the modes are given whether or not the crystal survives to each temperature, and leave out anharmonicity, thermal expansion and the electrons' part.", "The sums also lack the part of the 4f electrons that are held in the core.", "The k-points can move a metal's low modes far: in our tests a denser mesh raised one by half in one metal, and made a large imaginary one real in another.", "An instability that the Fermi surface causes between the calculated wavevectors could be missed, as could a weak one to a uniform strain.", "The Debye temperature is that of a Debye spectrum with the same mean frequency, and can lie far from the usual one, which rests on the sound waves.", "The dispersion's lines are in the reciprocal axes of the conventional cell, and run from Γ up to the wave that doubles the primitive cell.", "Wavevectors q are in the reciprocal axes of the conventional cell.", "Our tests of these vibrations against measurement had no crystal with a partly filled 4f shell in the core.", "The remaining notes are on the crystal's structure and ground state.", "Sm is calculated as trivalent, with its 4f electrons held in the core, so their moment and levels are left out. Its PAW file is pslibrary's, regenerated with an added f projector that was set by agreement with VASP."], "structure": {"cell": {"a": 4.373, "b": 6.771, "c": 14.551}, "sites": [["Li", "8l", 0, 0.3094, 0.3282], ["Sm", "2a", 0, 0, 0], ["Sm", "4j", 0.5, 0, 0.3692], ["Ge", "4h", 0, 0.1857, 0.5], ["Ge", "4i", 0, 0, 0.2134]], "relaxed_in": "r²SCAN", "starting_structure": "a measured one from the Crystallography Open Database"}, "values": {"has_imaginary_modes": false, "highest_frequency_cm-1": 467, "optical_frequencies_at_gamma_cm-1": [67, 91, 94, 96, 104, 106, 110, 114, 126, 127, 127, 135, 137, 141, 142, 143, 156, 226, 296, 299, 356, 357, 378, 381, 399, 403, 414, 414, 455, 458], "frequencies_at_zone_boundary_cm-1": {"q = (0, 0, 1)": [44, 57, 64, 71, 86, 95, 96, 96, 100, 104, 123, 127, 128, 129, 134, 135, 142, 144, 145, 147, 225, 298, 298, 352, 362, 378, 381, 400, 407, 411, 412, 454, 459], "q = (0, 1/2, 1/2)": [61, 68, 76, 76, 82, 89, 94, 103, 103, 114, 118, 118, 120, 121, 127, 129, 135, 143, 144, 155, 224, 298, 298, 353, 362, 381, 383, 403, 405, 405, 409, 457, 460], "q = (1/2, 0, 1/2)": [63, 68, 90, 99, 99, 100, 102, 102, 111, 119, 120, 121, 127, 131, 139, 142, 151, 158, 160, 163, 223, 296, 299, 356, 359, 390, 392, 392, 392, 399, 405, 466, 467], "q = (1/2, 1/2, 0)": [76, 78, 87, 91, 95, 98, 99, 102, 103, 112, 118, 128, 130, 135, 138, 143, 155, 158, 162, 164, 223, 302, 302, 355, 360, 388, 389, 393, 394, 404, 408, 462, 464]}, "dispersion_cm-1": {"(ζ, 0, 0)": {"ζ = 0": [0, 0, 0, 67, 91, 94, 96, 104, 106, 110, 114, 126, 127, 127, 135, 137, 141, 142, 143, 156, 226, 296, 299, 356, 357, 378, 381, 399, 403, 414, 414, 455, 458], "ζ = 1/2": [64, 66, 89, 100, 100, 100, 102, 102, 110, 119, 119, 122, 127, 131, 139, 143, 151, 156, 161, 163, 223, 296, 299, 357, 359, 390, 391, 392, 392, 399, 405, 466, 467], "ζ = 1": [44, 57, 64, 71, 86, 95, 96, 96, 100, 104, 123, 127, 128, 129, 134, 135, 142, 144, 145, 147, 225, 298, 298, 352, 362, 378, 381, 400, 407, 411, 412, 454, 459]}, "(0, ζ, 0)": {"ζ = 0": [0, 0, 0, 67, 91, 94, 96, 104, 106, 110, 114, 126, 127, 127, 135, 137, 141, 142, 143, 156, 226, 296, 299, 356, 357, 378, 381, 399, 403, 414, 414, 455, 458], "ζ = 1/2": [57, 73, 75, 76, 81, 90, 93, 102, 106, 114, 118, 118, 121, 126, 128, 130, 131, 144, 146, 153, 224, 298, 298, 354, 362, 381, 383, 402, 405, 405, 409, 457, 460], "ζ = 1": [44, 57, 64, 71, 86, 95, 96, 96, 100, 104, 123, 127, 128, 129, 134, 135, 142, 144, 145, 147, 225, 298, 298, 352, 362, 378, 381, 400, 407, 411, 412, 454, 459]}, "(0, 0, ζ)": {"ζ = 0": [0, 0, 0, 67, 91, 94, 96, 104, 106, 110, 114, 126, 127, 127, 135, 137, 141, 142, 143, 156, 226, 296, 299, 356, 357, 378, 381, 399, 403, 414, 414, 455, 458], "ζ = 1/2": [28, 34, 55, 68, 85, 92, 96, 99, 100, 112, 120, 126, 127, 128, 130, 135, 142, 143, 144, 151, 226, 296, 299, 352, 360, 378, 381, 400, 404, 413, 413, 455, 459], "ζ = 1": [44, 57, 64, 71, 86, 95, 96, 96, 100, 104, 123, 127, 128, 129, 134, 135, 142, 144, 145, 147, 225, 298, 298, 352, 362, 378, 381, 400, 407, 411, 412, 454, 459]}}, "density_of_states": {"bin_width_cm-1": 25, "percent_of_modes": [0, 1, 6, 14, 13, 20, 6, 0, 3, 0, 0, 5, 1, 0, 6, 10, 8, 0, 6]}, "mean_frequency_cm-1": 215, "mean_frequency_by_element_cm-1": {"Li": 377, "Sm": 99, "Ge": 140}, "debye_temperature_of_the_mean_frequency_K": 413, "widest_gap_cm-1": 69, "branch_groups": [{"branches": 20, "range_cm-1": [0, 165], "kinetic_energy_percent": {"Ge": 54, "Sm": 45}}, {"branches": 1, "range_cm-1": [223, 226], "kinetic_energy_percent": {"Ge": 98}}, {"branches": 2, "range_cm-1": [295, 302], "kinetic_energy_percent": {"Li": 95}}, {"branches": 2, "range_cm-1": [351, 362], "kinetic_energy_percent": {"Li": 97}}, {"branches": 6, "range_cm-1": [378, 414], "kinetic_energy_percent": {"Li": 98}}, {"branches": 2, "range_cm-1": [454, 467], "kinetic_energy_percent": {"Li": 99}}], "zero_point_energy_meV_per_atom": 40.0, "vibrational_free_energy_meV_per_atom": {"50 K": 40, "100 K": 36, "200 K": 19, "298 K": -8, "600 K": -132, "1000 K": -355}, "vibrational_entropy_J_per_K_mol_atoms": {"50 K": 3.3, "100 K": 10.4, "200 K": 22.1, "298 K": 30.6, "600 K": 47.0, "1000 K": 59.5}, "isochoric_heat_capacity_J_per_K_mol_atoms": {"50 K": 7.0, "100 K": 13.6, "200 K": 19.9, "298 K": 22.3, "600 K": 24.2, "1000 K": 24.7}, "isochoric_specific_heat_at_298_K_J_per_g_K": 0.318, "mean_on_site_force_constant_N_per_m": {"Li": 60, "Sm": 98, "Ge": 94}, "rms_displacement_along_one_axis_at_298_K_Å": {"Li": 0.112, "Sm": 0.082, "Ge": 0.087}, "rms_displacement_along_one_axis_at_0_K_Å": {"Li": 0.083, "Sm": 0.035, "Ge": 0.043}, "rms_displacement_by_axis_at_298_K_Å": {"Li": {"a": 0.109, "b": 0.111, "c": 0.117}, "Sm": {"a": 0.078, "b": 0.09, "c": 0.078}, "Ge": {"a": 0.081, "b": 0.093, "c": 0.085}}}, "ground_state": {"method": "r²SCAN", "program": "our DFT code", "energy_above_hull_meV_per_atom": 0, "magnetic_order_without_4f_moments": "none"}, "notes_on_the_results": {"notes": ["The zone's boundary is listed only where a wave doubles the cell. The softest mode there has 77% of its kinetic energy on Sm and 22% on Ge, and moves the atoms mostly along b. Sm moves furthest."]}, "run_times": {"this_property": ["Our DFT code, r²SCAN single point, 110 runs: from 18 s (11 atoms, 576 k-points) to 12 min (44 atoms, 144 k-points) on 16 vCPUs, summing to 7.0 h.", "phonopy, phonon spectrum and thermal properties from given force constants (11 atoms): 2 s on 4 vCPUs (AMD EPYC).", "phonopy, phonon density of states from given force constants (11 atoms): 2 s on 4 vCPUs (AMD EPYC).", "phonopy, phonon dispersion from given force constants (11 atoms): 2 s on 4 vCPUs (AMD EPYC).", "Together these used 111 vCPU-hours."]}}